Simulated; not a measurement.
{"formula": "CoIrSb2", "space_group": "P-3m1", "property": "orbital make-up of the electronic states", "method": {"name": "r²SCAN, with Löwdin's projections of the states", "program": "our DFT code", "known_error": "In our tests on 61 crystals, our DFT code and VASP agreed within 0.05 eV on a centre and 1 point on a share nine times in ten, but another choice of orbitals often changes a share by 10 to 60% of itself, and typically moves a centre by 0.1 eV, or by 0.3 for an early metal's d and 0.7 for a metal's p."}, "notes": ["Our DFT code projects the states on free atoms' orbitals, made orthogonal by Löwdin's method, and our own script averages over energy, so counts and shares are approximate.", "A shell's centre is the mean energy of the middle 80% of its filled states, over all its element's atoms, and its marks are the means around their 10% and 90% points. Its count includes its share of the bonds, so a formally empty shell has one too.", "Energies are from the Fermi level, and states are counted down to −12 eV, or −17 for Sb 5s and Sb 5p. A shell may have gaps between its marks, so its centre is a mean and needn't be a level. Weight in a distant band can pull a mark far out, and the centre too.", "Densities of states are of both spins, and are converged to about 5%, except beside narrow peaks and in dips. Those at the Fermi level are averaged over about 0.1 eV, so beside a steep edge they take in its tail.", "The rest of the states lies in shells that aren't named, such as most elements' outer s, or in no orbital, as between the atoms. Most metals' empty p shells aren't projected on, so their neighbours' counts and shares take in part of that weight.", "These states are calculated without spin–orbit coupling, which would split Ir 5d and Sb 5p.", "The remaining notes are on the crystal's structure and ground state.", "r²SCAN puts the magnetic metals Cr, Fe and Co too low in energy beside many of their compounds, so one that has been made can seem unstable, most of all where that element is among its competing phases."], "caution": "The crystal's structure or ground state is in some doubt; see the notes after the results.", "values": {"filled_shells": {"Co 3d": {"electrons_per_atom": 8.0, "centre_eV": -1.69, "lower_mark_eV": -3.8, "upper_mark_eV": -0.6}, "Ir 5d": {"electrons_per_atom": 8.2, "centre_eV": -3.15, "lower_mark_eV": -5.6, "upper_mark_eV": -1.1}, "Sb 5s": {"electrons_per_atom": 1.6, "centre_eV": -10.22, "lower_mark_eV": -12.0, "upper_mark_eV": -5.5}, "Sb 5p": {"electrons_per_atom": 3.3, "centre_eV": -4.27, "lower_mark_eV": -7.2, "upper_mark_eV": -1.5}}, "states_at_the_fermi_level_per_eV_per_atom": 0.48, "mean_states_per_eV_per_atom_in_ranges_from_the_fermi_level": {"−1.5 to 0 eV": 1.03, "−0.3 to 0 eV": 0.53, "0 to 0.3 eV": 0.47, "0 to 1.5 eV": 0.49}, "shares_at_the_fermi_level_percent": {"Co 3d": 43, "Sb 5p": 27, "Ir 5d": 21, "Sb 5s": 4, "the rest": 6}, "states_at_the_fermi_level_per_eV_per_atom_of_its_element": {"Co 3d": 0.83, "Ir 5d": 0.41, "Sb 5s": 0.034, "Sb 5p": 0.26}}, "structure": {"cell": {"a": 3.964, "c": 5.335}, "sites": [["Co", "1a", 0, 0, 0], ["Ir", "1b", 0, 0, 0.5], ["Sb", "2d", "1/3", "2/3", 0.2368]], "relaxed_in": "r²SCAN", "starting_structure": "a calculated one from the Alexandria database"}, "ground_state": {"method": "r²SCAN", "program": "our DFT code", "energy_above_hull_meV_per_atom": 179, "magnetic_order": "antiferromagnetic"}, "notes_on_the_results": {"notes": ["Within 1.5 eV of the Fermi level the density of states, per eV and atom and averaged over about 0.1 eV, is highest (1.77) at −1.10 eV. It stays above half of that from −2.18 to −0.48 eV, which reaches beyond those 1.5 eV. Within 1.5 eV of the Fermi level it is lowest (0.38) at +0.80 eV.", "The remaining notes are on the crystal's structure and ground state.", "Only some starts reach its moments, and DFT often gives such a metal moments that the real one lacks, so this one's may not be real."]}, "run_times": {"this_property": ["Our DFT code, r²SCAN single point with density of states (8 atoms, 315 k-points, 2,040-point k-mesh for the density of states, spin-polarised): 32 s on 16 vCPUs (AMD EPYC)."]}}